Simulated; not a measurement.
{"formula": "CaH4C4O6", "space_group": "C222_1", "property": "second-order optical susceptibility", "method": {"name": "r²SCAN perturbation theory to third order, for the electrons at low frequency with the ions held", "program": "The DFT code, with our own scripts for the figures over directions", "known_error": "In our tests on 17 crystals with gaps over 1.5 eV in r²SCAN, a main entry was typically 15% from the one measured with infrared light and at worst 3 times it, in NaNO₂, and small entries were far rougher."}, "notes": ["The response has local fields but no excitons, and keeps r²SCAN's own gap, which is about 5.2 eV on its k-mesh, though a mesh can miss the band edges.", "d is half of χ⁽²⁾, in Voigt's notation with x, y and z along a, b and c. Symmetry, and Kleinman's at low frequency, gives the entries that aren't listed, and all change sign in the inverted crystal.", "A powder's d is Kurtz and Perry's root mean square over orientations, which ignores phase matching. The largest d is a size, without its sign.", "Miller's ratio is the powder's d over the cube of the mean linear susceptibility.", "The groups that contain hydrogen are held in one orientation here. In a real crystal such groups often turn or are disordered, which can average their share of the effect away.", "The remaining notes are on the crystal's structure and ground state.", "The gap in r²SCAN is typically 20 to 30% too narrow, by our tests."], "structure": {"cell": {"a": 7.64, "b": 9.894, "c": 7.206}, "sites": [["Ca", "4b", 0, 0.0883, 0.25], ["H", "8c", -0.0043, 0.3828, 0.5421], ["H", "8c", 0.1597, 0.4502, 0.2614], ["C", "8c", 0.0681, 0.3623, 0.6702], ["C", "8c", 0.1571, 0.2253, 0.6462], ["O", "8c", 0.0679, 0.1323, 0.5738], ["O", "8c", 0.1873, 0.2856, 0.2021], ["O", "8c", 0.2002, 0.4588, 0.7019]], "relaxed_in": "r²SCAN", "starting_structure": "a measured one from the Crystallography Open Database"}, "values": {"powder_d_pm_per_V": 0.58, "largest_d_with_pump_and_harmonic_polarised_alike_pm_per_V": 0.79, "light_polarised_for_that_d": "at θ = 55° from z and φ = 45° from x", "d_pm_per_V": {"d14": -0.68}, "refractive_indices_for_light_polarised": {"along a": 1.708, "along b": 1.678, "along c": 1.549}, "miller_ratio_pm_per_V": 0.115}, "ground_state": {"method": "r²SCAN", "program": "dft", "energy_above_hull_meV_per_atom": 137, "magnetic_order": "none"}, "run_times": {"this_property": ["r²SCAN DFPT Raman tensors and χ⁽²⁾ with their ground state (30 atoms, 3×3×3 k-mesh, further k-points of its own for the field's response): 48 s on 16 vCPUs (Intel Xeon)."]}}